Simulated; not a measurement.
{"formula": "BaAl2O(BO3)2", "space_group": "R32", "property": "point defect", "of": {"defect": "N on O's site", "site": ["O", "18f", 0.0269, 0.5748, 0.9328]}, "method": {"name": "DD-RSH-CAM supercell at one k-point, with the atoms held where r²SCAN left them after a search in PBEsol, and corrected for its size", "program": "VASP 6.6.1, with our DFT code for the band gap and the permittivities, and pydefect 0.10.1 for the correction", "known_error": "Four deep acceptors' levels were 0.4 to 1.2 eV deeper than measured."}, "notes": ["Charges from +1 to −1 were calculated, in a supercell of 48 atoms whose images lie 10.0 Å apart. There, at one mean-value k-point, away from Γ, VASP relaxed eleven defect structures with PBEsol, and then, with r²SCAN, the best at each charge that the defect held. A relaxation stops, often at its first step in the second functional, once it is predicted to gain under 4 meV more in the first or 8 meV in the second, and that gain is counted. One that runs out of steps may have up to 50 meV left. The size correction (after Kumagai and Oba) uses a static permittivity of 4.9 to 6.2 by axis. Of two sites it is on the one that is lowest at a charge of −1, by 1.45 eV in PBEsol. Its other charges were started only there, and on another site its levels may differ.", "Each charge's spin was chosen at a k-point that splits degenerate levels, and in PBEsol unless another came close there, so a higher one may be the true one. Only the nearest neighbours are listed, so longer bonds may be left out.", "The remaining notes are on the crystal's structure and ground state.", "The gap in r²SCAN is typically 20 to 30% too narrow, by our tests."], "caution": "Some of these results are doubtful; see the notes after them.", "values": {"host_band_gap_eV": 9.25, "stable_charges": [1, 0, -1], "transition_levels": [{"charges": "+1/0", "above_valence_band_eV": 2.97, "below_conduction_band_eV": 6.28}, {"charges": "0/-1", "above_valence_band_eV": 5.38, "below_conduction_band_eV": 3.87}]}, "structure": {"cell": {"a": 5.022, "c": 24.519}, "sites": [["Ba", "3a", 0, 0, 0], ["Al", "6c", 0, 0, 0.4315], ["B", "6c", 0, 0, 0.2632], ["O", "3b", 0, 0, 0.5], ["O", "18f", 0.0269, 0.5748, 0.9328]], "relaxed_in": "r²SCAN", "starting_structure": "a calculated one from the Materials Project"}, "ground_state": {"method": "r²SCAN", "program": "our DFT code", "energy_above_hull_meV_per_atom": 18, "magnetic_order": "none"}, "notes_on_the_results": {"notes": ["VASP then ran DD-RSH-CAM on three of the defect's structures and on the perfect cell, with the atoms held. Those are the states that were stable in r²SCAN or might become so, and the hybrid hasn't tested any other charge. The valence-band top is the perfect cell's highest level, moved by r²SCAN's step from its k-point to the true top, and the gap of 9.2 eV is DD-RSH-CAM's by our DFT code. DD-RSH-CAM's share of exact exchange falls from 100% at short range to 42% at long range, which is the inverse of the crystal's electronic permittivity, and is half way between at 0.4 Å.", "As the Fermi level rises through the gap, the defect's charge goes from +1 to 0, then −1. (+1/0) lies 2.97 eV above the valence-band top and 6.28 eV below the conduction-band bottom. (0/−1) lies 5.38 eV above the valence-band top and 3.87 eV below the conduction-band bottom.", "Counting from the valence-band top, the study from r²SCAN's energies, in HSE06's gap of 6.4 eV, has (+1/0) at 0.96 eV; (0/−1) at 3.17 eV. That puts (+1/0) 5.43 eV and (0/−1) 3.21 eV below HSE06's conduction-band bottom.", "At a charge of −1, it has 1 B at 1.38 Å and 1 Al at 1.77 Å, where O had 1 B at 1.37 Å and 1 Al at 1.77 Å, and lies 0.3 Å off the site. At a charge of 0, with one unpaired electron and 82% of the atoms' spin on one N, it has 1 B at 1.41 Å and 1 Al at 1.84 Å, where O had 1 B at 1.37 Å and 1 Al at 1.77 Å. At a charge of +1, with two unpaired electrons and 81% of the atoms' spin on one N, it has 1 B at 1.48 Å and 1 Al at 1.90 Å, where O had 1 B at 1.37 Å and 1 Al at 1.77 Å, and lies 0.5 Å off the site.", "At a charge of +1, DD-RSH-CAM leaves a force of 2.0 eV/Å, net of any in the perfect cell, on an atom, so that state might gain up to some tenths of an eV by relaxing.", "In the study in r²SCAN, the last hole at a charge of +1 is bound hardly more deeply, if at all, than one that traps itself in the perfect crystal, which gains 1.17 eV with its self-interaction avoided. So it may belong or pass to the host, and that charge may not be stable. In our tests on nine oxides of Zn, Cd or main-group metals, DD-RSH-CAM's gap was always wider than the measured one, by 0.7 eV on average. So this gap may be too wide, and levels may lie nearer one edge or both than is given."]}, "run_times": {"this_property": ["Our DFT code, r²SCAN DFPT permittivity and Born charges with their ground state (12 atoms, 64 k-points, further k-points of its own for the field's response): 9 s on 16 vCPUs (AMD EPYC).", "Our DFT code, RPA@r²SCAN dielectric matrix at one q-point with its ground state (12 atoms, 4 k-points, 745 empty bands, 150 eV screening cutoff): 13 s on 16 vCPUs (AMD EPYC).", "Our DFT code, DD-RSH-CAM single point (12 atoms, 32 k-points): 20 s on 16 vCPUs (AMD EPYC).", "Our DFT code, DD-RSH-CAM's screened stand-in single point with band energies (12 atoms, 32 k-points, bands at 1 k-point): 25 s on 16 vCPUs (AMD EPYC).", "Our DFT code, r²SCAN single point (12 atoms, 64 k-points): 7 s on 4 vCPUs (AMD EPYC).", "Our DFT code, HSE06 single point with band energies (12 atoms, 32 k-points, bands at 1 k-point): 22 s on 16 vCPUs (AMD EPYC).", "Our DFT code, r²SCAN single point with band energies (12 atoms, 108 k-points, bands at 4 k-points): 10 s on 4 vCPUs (AMD EPYC).", "Our DFT code, r²SCAN DFPT Γ-point phonons, permittivity and Born charges with their ground state (12 atoms, 64 k-points, further k-points of its own for the field's response): 19 s on 16 vCPUs (AMD EPYC).", "pydefect, finite-size charge corrections, 12 runs: 1 to 3 s each on 4 vCPUs, summing to 28 s.", "Its runs, timed or not, include those on the perfect crystal, and the semilocal search for the defect's structures."]}}